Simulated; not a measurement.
{"formula": "V2O3F", "space_group": "Amm2", "property": "electric field gradients and quadrupole couplings", "method": {"name": "r²SCAN+U (U = 1 eV on V)", "program": "dft", "known_error": "In our tests on 74 crystals, none a known magnet or with a U, 83 quadrupole couplings lay typically 10% from the measured ones, but small ones can be far off, and in four salts with nearly degenerate d orbitals Fe's Mössbauer splittings were mostly 1.6 to 3 times too large."}, "notes": ["The gradients are for atoms at rest. Vzz is the tensor's principal value of largest size. A coupling is the size of eQVzz/h, for the isotope's tabulated quadrupole moment Q (Stone, IAEA, INDC(NDS)-0833, 2021). A site's number counts its element's sites in the structure's order.", "The gradients are those of the magnetic state, whose order, uneven filling of the orbitals or slight distortion can give a site a gradient or an asymmetry that the structure's symmetry forbids. Where it makes a site's atoms differ, the largest is given. An NQR line leaves out the hyperfine field of that order, which would split it.", "The remaining notes are on the crystal's structure and ground state.", "In our tests on oxides, the gap in r²SCAN with a U missed measured ones by 0.5 eV on average, and was about as often too wide as too narrow.", "r²SCAN+U can choose the wrong magnetic order, or give one to a crystal that really has none."], "caution": "Some of these results are doubtful; see the notes after them.", "values": {"sites": {"V1": {"Vzz_1e21_V_per_m2": 12.3, "asymmetry": 0.12, "Vzz_axis": "along c (towards a neighbouring O)", "isotope": "51V", "quadrupole_coupling_size_MHz": 15.5, "highest_NQR_line_MHz": 3.32}, "V2": {"Vzz_1e21_V_per_m2": 7.6, "asymmetry": 0.28, "Vzz_axis": "along c", "isotope": "51V", "quadrupole_coupling_size_MHz": 9.55, "highest_NQR_line_MHz": 2.03}, "O1": {"Vzz_1e21_V_per_m2": -2.42, "asymmetry": 0.96, "isotope": "17O", "quadrupole_coupling_size_MHz": 1.5, "highest_NQR_line_MHz": 0.399}, "O2": {"Vzz_1e21_V_per_m2": -1.47, "asymmetry": 0.27, "isotope": "17O", "quadrupole_coupling_size_MHz": 0.91, "highest_NQR_line_MHz": 0.269}, "F": {"Vzz_1e21_V_per_m2": -7.82, "asymmetry": 0.52}}}, "structure": {"cell": {"a": 2.984, "b": 6.293, "c": 6.684}, "sites": [["V", "2a", 0, 0, 0], ["V", "2b", 0.5, 0, 0.4554], ["O", "2a", 0, 0, 0.2628], ["O", "4e", 0.5, 0.1942, 0.9601], ["F", "2a", 0, 0, 0.6617]], "relaxed_in": "r²SCAN+U (U = 1 eV on V)", "starting_structure": "a calculated one from the Alexandria database"}, "ground_state": {"method": "r²SCAN+U", "program": "dft", "energy_above_hull_meV_per_atom": 5, "magnetic_order": "ferromagnetic"}, "notes_on_the_results": {"notes": ["By Löwdin's projections, V1's d orbitals hold 3.16 electrons, and dxy + dx²−y² − (dxz + dyz)/2 − dz² is +0.55, with z along the axis of Vzz; V2's d orbitals hold 3.21 electrons, and dxy + dx²−y² − (dxz + dyz)/2 − dz² is +0.25, with z along the axis of Vzz. These counts move charge from anions to cations, so they compare only between sites with like neighbours, and to about 0.03 electron. A positive imbalance makes Vzz more positive, but uneven p orbitals, which aren't counted, often outweigh it.", "Where the asymmetry is near 1, Vzz's sign and axis say little.", "The remaining notes are on the crystal's structure and ground state.", "The crystal lies 5 meV per atom above another structure of this formula, one from the Materials Project in space group Imma.", "The electrons with a U may settle in several states, and this is the lowest that a search found in this cell."]}, "run_times": {"this_property": ["r²SCAN+U single point with electric field gradients (6 atoms, 768 k-points, spin-polarised): 35 s on 4 vCPUs (AMD EPYC).", "r²SCAN+U single point (6 atoms, 768 k-points, spin-polarised): 52 s on 4 vCPUs (AMD EPYC).", "Together these used 5.8 vCPU-minutes."]}}